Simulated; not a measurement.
{"formula": "C10H16N2O4", "space_group": "P2_1/c", "property": "band gap", "method": {"name": "HSE06, without phonons or spin–orbit coupling, but for the values that name the coupling", "program": "dft", "known_error": "In our tests on crystals of molecules or rare-gas atoms, HSE06's gap was 2 to 4.6 eV narrower than our G₀W₀'s and 3.8 narrower than one measured band gap, though 0.3 above one edge of absorption."}, "notes": ["Coordinates of k are in the reciprocal axes of the conventional cell."], "values": {"band_gap_eV": 4.39, "gap_type": "indirect", "valence_top_at": "zone-boundary point k = (0.5, 0.5, −0.5)", "conduction_bottom_at": "zone-boundary point k = (0, 0.5, 0.5)", "least_direct_gap_eV": 4.47, "least_direct_gap_at": "zone-boundary point k = (0, 0.5, 0)", "band_gap_with_spin_orbit_eV": 4.39}, "structure": {"cell": {"a": 4.962, "b": 5.232, "c": 21.865, "beta": 102.72}, "sites": [["C", "4e", 0.0533, 0.1956, 0.04], ["C", "4e", 0.103, 0.5629, 0.1848], ["C", "4e", 0.1897, 0.1686, 0.9914], ["C", "4e", 0.289, 0.7957, 0.1911], ["C", "4e", 0.4411, 0.6789, 0.639], ["H", "4e", 0.0643, 0.0746, 0.3569], ["H", "4e", 0.0115, -0.0452, 0.7256], ["H", "4e", 0.1025, 0.1456, 0.5723], ["H", "4e", 0.1701, 0.5283, 0.6915], ["H", "4e", 0.2208, 0.1104, 0.6811], ["H", "4e", 0.3442, 0.1955, 0.484], ["H", "4e", 0.299, -0.0301, 0.8912], ["H", "4e", 0.4421, 0.7945, 0.2356], ["O", "4e", 0.3914, -0.022, 0.854], ["O", "4e", 0.413, 0.6744, 0.0948], ["N", "4e", 0.1365, 0.5267, 0.4514]], "relaxed_in": "r²SCAN+rVV10", "starting_structure": "a measured one from the Crystallography Open Database"}, "ground_state": {"method": "r²SCAN+rVV10", "program": "dft", "energy_above_hull_meV_per_atom": 155, "band_gap_eV": 3.23, "magnetic_order": "none"}, "notes_on_the_results": {"notes": ["Spin–orbit coupling doesn't change the gap in r²SCAN on this structure, and so is taken not to change HSE06's.", "The remaining notes are on the crystal's structure and ground state.", "Its volume ends 10% smaller and its cell's c ends 7% shorter than in the measured structure from which it began. The calculation leaves out thermal and zero-point expansion."]}, "run_times": {"this_property": ["HSE06 single point with band energies (64 atoms, 12 k-points, bands at 7 k-points): 41 s on 16 vCPUs (Intel Xeon).", "r²SCAN single point, 2 runs (64 atoms): 10 s (24 k-points) and 18 s (72 k-points) on 16 vCPUs (Intel Xeon).", "r²SCAN single point with band energies, 3 runs (64 atoms, 24 k-points): from 13 s (bands at 34 k-points) to 24 s (bands at 63 k-points) on 16 vCPUs (Intel Xeon), summing to 51 s.", "r²SCAN+SOC single point with band energies (64 atoms, 24 k-points, with a search for the band edges over many further k-points): 31 s on 16 vCPUs (Intel Xeon).", "Together these used 40 vCPU-minutes.", "Of these, the runs added for a study of the band edges with spin–orbit coupling (methods run: r²SCAN, r²SCAN+SOC) used 29 vCPU-minutes.", "A calculation may also rest on runs that weren't added for it."]}}